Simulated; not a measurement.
{"formula": "Cs3Rb3ZnF8", "space_group": "R-3m", "property": "spin–orbit splittings at the band edges", "method": {"name": "r²SCAN with spin–orbit coupling", "program": "dft", "known_error": "In our tests on 11 semiconductors with no atom heavier than tellurium, r²SCAN's split-off energies were typically 5% under the measured ones (in Carrier and Wei, arXiv:cond-mat/0403409), while its gaps are usually too narrow, and its spin splittings have had only one test against measurement (Sakano et al., arXiv:1205.3005)."}, "notes": ["The bands, and so the gap, were made self-consistent with spin–orbit coupling, with no atom moved.", "The crystal has an inversion, which with time reversal keeps every level twofold, so no band's spins are split.", "Coordinates of k are in the reciprocal axes of the conventional cell.", "The remaining notes are on the crystal's structure and ground state.", "The gap of a halide in r²SCAN is typically 25 to 35% too narrow, by our tests."], "structure": {"cell": {"a": 7.873, "c": 20.001}, "sites": [["Cs", "9d", 0.5, 0, 0.5], ["Rb", "9e", 0.5, 0, 0], ["Zn", "3a", 0, 0, 0], ["F", "6c", 0, 0, 0.2568], ["F", "18h", 0.1264, 0.8736, 0.0594]], "relaxed_in": "r²SCAN", "starting_structure": "a calculated one from the Alexandria database"}, "values": {"r²SCAN_gap_without_the_coupling_eV": 4.53, "r²SCAN_gap_with_the_coupling_eV": 4.52, "valence_top_at": "zone-boundary point k = (0, 0, 1.5)", "conduction_bottom_at": "Γ", "valence_spin_splitting_meV": 0, "valence_spin_splitting_coefficient_α_eV_Å": 0, "conduction_spin_splitting_meV": 0, "conduction_spin_splitting_coefficient_α_eV_Å": 0}, "ground_state": {"method": "r²SCAN", "program": "dft", "energy_above_hull_meV_per_atom": 55, "magnetic_order": "none"}, "notes_on_the_results": {"notes": ["Without the coupling, neither edge is a threefold level that lies clear of the other bands, so no split-off energy is given."]}, "run_times": {"this_property": ["r²SCAN+SOC single point with band energies (15 atoms, 3×3×3 k-mesh, with a search for the band edges over many further k-points): 12 s on 16 vCPUs (Intel Xeon)."]}}